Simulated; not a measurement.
{"material": "amorphous SiO₂/largely crystalline HfO₂ with an oxide layer of 50% Ag and 50% Lu, at 10.9×10¹⁴ cations/cm²", "family": "thinner and thicker dipole layers between amorphous silica and largely crystalline hafnia", "design": {"dopant": "Lu", "codopant": "Ag", "share": 50, "cations": 12}, "added_cations_1e14_per_cm2": {"Ag": 5.44, "Lu": 5.44}, "method": "Learned potentials made this structure. NEP89 quenched the two films, and PET-MAD relaxed them, and then, with every mass set to 25 u, melted the middle of the stack at 5000 K, held it at 3200 K for 4.5 ps, cooled it to 1400 K in 9 ps and then to 100 K, and relaxed it. r²SCAN at 500 eV (PAW, Γ point, dipole correction) then relaxed it for up to 12 steps, towards 0.12 eV/Å. Atoms tagged 0 stayed where the potentials put them, and those tagged 2 moved as one body. The undoped stacks' and crystalline oxides' values were calculated beforehand in the DFT code, with the same PAW files. A threshold shift is the vacuum step of a blank, which is the same stack with a layer of HfO₂, less this stack's. The blank's layer has as many cations as this one. What HSE06 adds to the blank is taken from a blank with eight. No cell was tested for whether bonds still join the silica to the hafnia.", "check_against_measurements": "At this dose the method failed its check. With La, Al and Y, mean shifts from the blank were 0.37 V off, where predicting no shift gives 0.29, though the three came out in the measured order. From the stack with no layer, which wasn't the check's zero, they were 0.20 V off. The measured values were interpolated or scaled from other doses, and the other elements and quantities are unchecked at this one. No measured shift was compared for Ag. No measured shift was compared for Lu.", "limits": "There is no silicon channel, gate metal or fixed charge, and the layer was put at the interface by hand. The potentials have no explicit long-range electrostatics. PET-MAD's energies favour large dipoles more than r²SCAN's do, so it probably exaggerates differences between layers. The slab's free faces can set its gap. The melt's height is fixed by an assumed volume for each oxide, which the added thickness mostly repeats.", "note": "This is one small glass. Its step scatters from glass to glass by 0.6 to 1.2 V, depending on the layer, so only the mean of many is a prediction. A state's shares are as the DFT code divides it among the atoms, and another division would give other shares.", "zero_of_the_shifts": "The blank only adds HfO₂ to HfO₂, which should shift nothing, yet its vacuum step lies 0.41 ± 0.05 V from that of the stack with no layer, for an unknown cause. So the zero of these shifts is unsure by about that much, and those from the blank were mostly more negative than the measured ones.", "threshold_shift_of_all_cells_V": {"mean": -1.001, "standard_error": 0.092, "cells": 122, "mean_from_the_stack_with_no_layer": -0.573}, "r2SCAN": {"vacuum_step_hafnia_less_silica_eV": 0.849, "slab_gap_eV": 0.429, "highest_filled_state_shares": {"Si": 0.0, "O": 0.52, "Hf": 0.03, "Lu": 0.0, "Ag": 0.45}, "lowest_empty_state_shares": {"Si": 0.03, "O": 0.34, "Hf": 0.01, "Lu": 0.01, "Ag": 0.61}, "threshold_shift_V": -3.431, "largest_force_left_eV_per_angstrom": 0.108, "dopants": {"Ag": {"effective_coordination_number": 2.88, "oxygen_bond_angstrom": 2.265, "share_of_its_oxygens_on_Si": 0.44, "share_of_its_oxygens_on_Hf": 0.67}, "Lu": {"effective_coordination_number": 5.04, "oxygen_bond_angstrom": 2.188, "share_of_its_oxygens_on_Si": 0.39, "share_of_its_oxygens_on_Hf": 0.68}}, "Si_O_Si_bridges": 41, "oxygens_on_one_Si": 14, "O_O_bonds": 0}, "structure_from_the_learned_potentials": {"cell_angstrom": [10.5, 10.5, 30.0], "elements": "Si O O O O O Si O O O O O Si Si O Si O O O Si O O O Si O Si Si Si O O Si Si O Si Si Si O O O Si Si O Si O O Si O O O O O Si O Si O O O O Si O Si O Si O O O O O O O O O O O O O O O Hf Hf O O O O O Hf Hf Hf Hf O O O O O O O Hf O Hf Hf O Hf O Hf Hf O O O O O Hf O O O O O O Hf O O O Hf O O Hf Hf O Hf O O Hf O Hf Hf O Hf O O O O O O Hf Hf O O O Lu Ag O Lu Lu O Ag O Lu Ag O Ag Lu Ag O O O Lu O O Ag", "tags": "110111110011111110000100100001110110001000001000001010101010001011100111111222121221212111212211212222212221112112122112121111122212212211122211111111111111111111111111", "positions_angstrom": [[1.4, 9.772, 12.402], [8.58, 1.626, 12.718], [5.498, 1.942, 7.915], [8.015, 9.201, 17.016], [7.608, 9.072, 11.893], [3.156, 6.978, 10.76], [2.234, 6.368, 9.559], [3.686, 6.418, 13.394], [8.62, 5.064, 6.816], [3.021, 6.167, 8.122], [1.604, 5.075, 14.819], [7.48, 5.992, 11.942], [6.596, 9.81, 10.858], [3.887, 0.766, 11.448], [2.409, 8.58, 12.841], [8.37, 0.15, 16.36], [4.12, 1.788, 12.774], [2.45, 4.68, 5.912], [6.457, 4.384, 8.144], [3.416, 8.642, 6.376], [3.221, 0.674, 7.555], [8.183, 5.723, 9.407], [1.993, 8.897, 7.172], [6.089, 3.212, 7.093], [9.288, 1.935, 20.914], [8.752, 9.887, 7.438], [2.376, 6.126, 6.607], [6.188, 8.374, 7.927], [5.011, 3.895, 6.09], [3.964, 1.628, 10.059], [8.306, 1.903, 11.177], [3.604, 1.768, 14.411], [9.232, 0.253, 6.138], [8.171, 5.014, 10.864], [0.786, 4.973, 11.636], [0.744, 7.982, 7.699], [3.233, 3.182, 7.908], [9.786, 8.64, 7.61], [1.04, 7.45, 9.225], [7.53, 5.58, 7.931], [8.826, 3.444, 6.717], [0.48, 1.343, 7.755], [0.002, 1.269, 6.196], [3.533, 9.895, 5.346], [1.602, 4.981, 10.213], [3.462, 3.5, 6.309], [7.404, 2.807, 6.245], [4.726, 8.61, 7.31], [8.807, 0.345, 8.757], [3.287, 2.171, 5.402], [8.224, 1.628, 16.982], [3.953, 1.818, 8.457], [0.925, 0.075, 13.729], [2.821, 0.724, 5.949], [7.685, 3.453, 10.961], [9.991, 2.781, 5.789], [5.074, 10.144, 11.498], [9.069, 2.975, 8.259], [2.681, 7.075, 12.35], [6.768, 6.92, 7.509], [9.789, 1.638, 8.816], [0.836, 6.633, 6.769], [1.066, 3.678, 14.334], [7.237, 9.408, 7.263], [7.161, 0.862, 10.633], [9.782, 1.893, 10.419], [10.484, 9.245, 11.82], [3.229, 7.18, 5.695], [1.272, 0.677, 5.435], [9.714, 5.237, 11.347], [4.67, 2.44, 15.433], [6.28, 8.848, 9.531], [1.585, 5.864, 17.579], [8.921, 5.365, 21.011], [3.684, 1.907, 20.867], [10.058, 5.372, 24.605], [2.001, 5.378, 24.644], [7.57, 3.63, 22.836], [2.611, 1.814, 19.005], [0.853, 0.122, 24.225], [6.21, 8.929, 20.747], [10.096, 3.622, 22.647], [2.003, 8.871, 24.644], [9.271, 7.569, 18.69], [4.803, 5.384, 24.586], [10.226, 10.416, 20.577], [3.434, 8.877, 23.11], [10.154, 3.812, 20.471], [2.461, 5.227, 19.196], [6.354, 7.381, 18.798], [4.805, 1.883, 24.588], [9.057, 0.029, 19.05], [10.095, 7.124, 22.648], [4.844, 7.129, 22.627], [3.891, 0.134, 18.862], [1.52, 8.538, 16.355], [8.686, 5.38, 23.132], [7.553, 0.153, 14.916], [8.686, 1.88, 23.132], [0.854, 7.124, 24.226], [7.572, 7.132, 22.836], [6.094, 0.132, 24.219], [4.803, 8.881, 24.584], [1.506, 10.422, 15.758], [0.855, 3.623, 24.227], [2.315, 0.124, 22.826], [4.843, 3.627, 22.631], [2.162, 2.459, 14.512], [6.11, 5.36, 20.604], [1.365, 3.317, 19.536], [6.096, 3.631, 24.219], [9.184, 3.641, 18.66], [3.707, 8.978, 21.001], [7.243, 5.382, 24.649], [1.411, 0.469, 19.789], [2.318, 3.627, 22.829], [10.059, 8.88, 24.604], [7.599, 8.91, 19.151], [0.827, 8.606, 20.454], [2.005, 1.873, 24.644], [3.514, 7.064, 19.121], [6.096, 7.131, 24.216], [9.929, 10.42, 15.819], [3.804, 3.606, 18.605], [5.125, 7.122, 20.423], [8.987, 3.882, 16.618], [3.438, 0.189, 14.806], [3.435, 1.876, 23.112], [7.246, 1.883, 24.654], [7.568, 0.133, 22.838], [5.148, 3.642, 20.46], [7.243, 8.883, 24.65], [3.434, 5.379, 23.112], [5.155, 0.171, 20.521], [2.315, 7.127, 22.825], [8.686, 8.882, 23.13], [0.857, 5.615, 20.358], [6.275, 1.922, 20.767], [9.21, 5.758, 16.429], [4.842, 0.13, 22.631], [10.063, 1.874, 24.6], [10.094, 0.12, 22.645], [10.007, 7.099, 20.497], [5.289, 3.845, 16.88], [6.304, 3.426, 18.578], [10.215, 3.223, 15.114], [2.004, 1.156, 17.158], [9.24, 10.223, 13.626], [7.6, 5.537, 18.722], [2.374, 0.21, 11.48], [7.795, 1.847, 19.176], [9.175, 7.524, 12.283], [6.466, 0.125, 18.834], [5.553, 10.062, 14.546], [9.294, 8.103, 14.211], [2.646, 6.417, 15.935], [5.667, 3.444, 12.397], [0.932, 3.748, 12.651], [7.572, 2.713, 14.265], [2.531, 8.978, 19.309], [5.596, 6.186, 12.719], [3.626, 5.19, 20.96], [1.149, 6.417, 12.332], [8.815, 8.814, 21.008], [9.703, 7.757, 16.509], [7.086, 3.954, 15.914], [4.43, 5.483, 16.483], [5.201, 0.7, 17.068]]}, "structure_after_r2SCAN": {"cell_angstrom": [10.5, 10.5, 30.0], "elements": "Si O O O O O Si O O O O O Si Si O Si O O O Si O O O Si O Si Si Si O O Si Si O Si Si Si O O O Si Si O Si O O Si O O O O O Si O Si O O O O Si O Si O Si O O O O O O O O O O O O O O O Hf Hf O O O O O Hf Hf Hf Hf O O O O O O O Hf O Hf Hf O Hf O Hf Hf O O O O O Hf O O O O O O Hf O O O Hf O O Hf Hf O Hf O O Hf O Hf Hf O Hf O O O O O O Hf Hf O O O Lu Ag O Lu Lu O Ag O Lu Ag O Ag Lu Ag O O O Lu O O Ag", "tags": "110111110011111110000100100001110110001000001000001010101010001011100111111222121221212111212211212222212221112112122112121111122212212211122211111111111111111111111111", "positions_angstrom": [[1.357, 9.757, 12.225], [8.499, 1.607, 12.632], [5.498, 1.942, 7.915], [7.941, 9.108, 16.744], [7.636, 9.087, 11.804], [3.178, 6.926, 10.723], [2.222, 6.354, 9.541], [3.681, 6.485, 13.363], [8.62, 5.064, 6.816], [3.021, 6.167, 8.122], [1.677, 5.022, 14.627], [7.457, 5.991, 11.893], [6.586, 9.812, 10.815], [3.877, 0.723, 11.381], [2.339, 8.567, 12.733], [8.288, 0.076, 16.142], [4.088, 1.744, 12.666], [2.45, 4.68, 5.912], [6.457, 4.384, 8.144], [3.416, 8.642, 6.376], [3.221, 0.674, 7.555], [8.185, 5.737, 9.395], [1.993, 8.897, 7.172], [6.089, 3.212, 7.093], [9.214, 1.903, 20.582], [8.752, 9.887, 7.438], [2.376, 6.126, 6.607], [6.188, 8.374, 7.927], [5.011, 3.895, 6.09], [3.986, 1.636, 10.035], [8.234, 1.917, 11.109], [3.554, 1.695, 14.275], [9.232, 0.253, 6.138], [8.141, 4.992, 10.842], [0.774, 4.923, 11.544], [0.744, 7.982, 7.699], [3.233, 3.182, 7.908], [9.786, 8.64, 7.61], [1.041, 7.452, 9.217], [7.53, 5.58, 7.931], [8.826, 3.444, 6.717], [0.48, 1.343, 7.755], [0.002, 1.269, 6.196], [3.533, 9.895, 5.346], [1.567, 4.954, 10.108], [3.462, 3.5, 6.309], [7.404, 2.807, 6.245], [4.726, 8.61, 7.31], [8.807, 0.345, 8.757], [3.287, 2.171, 5.402], [8.085, 1.584, 16.675], [3.953, 1.818, 8.457], [0.855, 0.085, 13.51], [2.821, 0.724, 5.949], [7.629, 3.453, 10.875], [9.991, 2.781, 5.789], [5.06, 10.1, 11.432], [9.069, 2.975, 8.259], [2.659, 7.065, 12.293], [6.768, 6.92, 7.509], [9.789, 1.638, 8.816], [0.836, 6.633, 6.769], [1.074, 3.636, 14.191], [7.237, 9.408, 7.263], [7.106, 0.868, 10.542], [9.75, 1.899, 10.407], [10.479, 9.214, 11.583], [3.229, 7.18, 5.695], [1.272, 0.677, 5.435], [9.693, 5.177, 11.305], [4.628, 2.428, 15.226], [6.27, 8.823, 9.509], [1.422, 5.865, 17.306], [8.84, 5.332, 20.678], [3.616, 1.899, 20.558], [9.976, 5.352, 24.283], [1.919, 5.358, 24.322], [7.487, 3.609, 22.514], [2.551, 1.809, 18.749], [0.771, 0.102, 23.903], [6.139, 8.901, 20.472], [10.014, 3.601, 22.325], [1.92, 8.851, 24.322], [9.142, 7.456, 18.415], [4.721, 5.364, 24.264], [10.157, 10.392, 20.248], [3.352, 8.856, 22.787], [10.089, 3.794, 20.176], [2.366, 5.205, 18.909], [6.214, 7.399, 18.472], [4.722, 1.863, 24.265], [9.026, -0.016, 18.682], [10.013, 7.103, 22.326], [4.762, 7.108, 22.305], [3.835, 0.134, 18.547], [1.521, 8.577, 16.259], [8.604, 5.359, 22.81], [7.47, 0.038, 14.684], [8.604, 1.859, 22.81], [0.772, 7.104, 23.904], [7.49, 7.111, 22.514], [6.012, 0.112, 23.897], [4.721, 8.861, 24.261], [1.42, 10.426, 15.561], [0.773, 3.603, 23.904], [2.233, 0.104, 22.504], [4.761, 3.607, 22.309], [2.115, 2.38, 14.365], [6.012, 5.37, 20.328], [1.305, 3.315, 19.24], [6.014, 3.61, 23.897], [9.137, 3.611, 18.344], [3.623, 8.94, 20.649], [7.161, 5.361, 24.327], [1.357, 0.469, 19.517], [2.236, 3.607, 22.507], [9.977, 8.86, 24.282], [7.508, 8.86, 18.882], [0.736, 8.579, 20.029], [1.923, 1.853, 24.322], [3.421, 7.033, 18.747], [6.014, 7.111, 23.894], [9.852, 10.398, 15.597], [3.742, 3.608, 18.295], [5.009, 7.12, 20.108], [8.915, 3.892, 16.348], [3.376, 0.119, 14.628], [3.353, 1.856, 22.79], [7.164, 1.863, 24.332], [7.486, 0.113, 22.515], [5.089, 3.642, 20.184], [7.161, 8.862, 24.328], [3.352, 5.358, 22.79], [5.086, 0.141, 20.226], [2.233, 7.106, 22.502], [8.604, 8.862, 22.808], [0.786, 5.592, 20.082], [6.201, 1.901, 20.459], [9.137, 5.742, 16.043], [4.76, 0.109, 22.308], [9.981, 1.853, 24.278], [10.012, 0.1, 22.323], [9.937, 7.068, 20.215], [5.21, 3.867, 16.66], [6.264, 3.432, 18.316], [10.192, 3.215, 14.908], [1.912, 1.188, 16.893], [9.174, 10.179, 13.431], [7.467, 5.519, 18.412], [2.373, 0.148, 11.304], [7.738, 1.822, 18.895], [9.231, 7.473, 12.118], [6.426, 0.089, 18.57], [5.471, 9.863, 14.446], [9.359, 8.063, 14.008], [2.62, 6.472, 15.78], [5.5, 3.603, 12.567], [0.968, 3.679, 12.502], [7.406, 2.544, 14.185], [2.454, 8.964, 18.921], [5.623, 6.288, 12.762], [3.533, 5.189, 20.63], [1.142, 6.377, 12.22], [8.747, 8.798, 20.683], [9.693, 7.692, 16.335], [6.995, 3.959, 15.666], [4.401, 5.523, 16.232], [5.206, 0.727, 16.826]]}, "run_times": ["melt and quench of 2 cells with the learned potential PET-MAD, 64 runs (168 atoms): 2,308 to 5,326 s each on 4 vCPUs (AMD EPYC, Intel Xeon).", "r²SCAN relaxation, 125 runs (168 atoms): 147 to 1,434 s each on 16 vCPUs (AMD EPYC, Intel Xeon).", "HSE06 single point, 4 runs (168 atoms): 546 to 1,213 s each on 16 vCPUs (AMD EPYC, Intel Xeon)."]}